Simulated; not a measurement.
{"formula": "YScRuO6", "space_group": "P-31c", "property": "Mössbauer parameters", "of": {"nucleus": "99Ru"}, "method": {"name": "r²SCAN", "program": "dft", "known_error": "In our tests its isomer shifts missed 11 measured ones by 0.06 mm/s on average, of a range of 1.9."}, "notes": ["The parameters are for atoms at rest. Velocities are for the γ ray of 89.4 keV. The coupling is eQVzz, for the excited level's tabulated quadrupole moment Q of +231 mb (Stone, IAEA, INDC(NDS)-0833, 2021).", "The hyperfine field rests on the calculated magnetic order, leaves out its orbital and dipolar parts, which can be as large, and isn't given as a value. In our tests on two oxides, with parallel spins, it was 0.9 and 2.9 times the measured one.", "The isomer shift is against Ru metal, from the density at the nucleus by a straight line that is fitted to the measured shifts of 11 sites. Four of those are complex ions, which we calculated in salts of our own choice. We haven't compared this nucleus's calculated couplings with measured ones.", "The gradients are those of the magnetic state, whose order, uneven filling of the orbitals or slight distortion can give a site a gradient or an asymmetry that the structure's symmetry forbids.", "The gradient at Ru depends on how its open d shell is filled, which spin–orbit coupling, left out here, can change. In our tests on four salts of Fe with nearly degenerate d orbitals, the splittings were mostly 1.6 to 3 times too large.", "The remaining notes are on the crystal's structure and ground state.", "Without a U, r²SCAN can turn an insulating oxide or halide with moments into a metal.", "r²SCAN can give a metal moments that are too large, or that the real one lacks, and can choose the wrong order."], "caution": "The crystal's structure or ground state is in some doubt; see the notes after the results.", "values": {"sites": {"Ru": {"isomer_shift_mm_per_s": 0.29, "quadrupole_coupling_mm_per_s": 0.42, "Vzz_1e21_V_per_m2": 5.44, "asymmetry": 0, "Vzz_axis": "along c", "contact_hyperfine_field_T": null}}}, "structure": {"cell": {"a": 5.228, "c": 9.568}, "sites": [["Y", "2b", 0, 0, 0], ["Sc", "2c", "1/3", "2/3", 0.25], ["Ru", "2d", "2/3", "1/3", 0.25], ["O", "12i", 0.0254, 0.3681, 0.6379]], "relaxed_in": "r²SCAN", "starting_structure": "a calculated one from the Alexandria database"}, "ground_state": {"method": "r²SCAN", "program": "dft", "energy_above_hull_meV_per_atom": 84, "magnetic_order": "ferromagnetic"}, "notes_on_the_results": {"notes": ["At Ru the calculation gives a contact hyperfine field of −37.1 T, counted as positive along the crystal's net spin moment.", "By Löwdin's projections, Ru's d orbitals hold 5.88 electrons, and dxy + dx²−y² − (dxz + dyz)/2 − dz² is +0.08, with z along the axis of Vzz. These counts move charge from anions to cations, so they compare only between sites with like neighbours, and to about 0.03 electron. A positive imbalance makes Vzz more positive, but uneven p orbitals, which aren't counted, often outweigh it.", "The remaining notes are on the crystal's structure and ground state.", "The Ru ions lie on a symmetry axis and, by a rough count from the net moment, may have their d level partly filled. Uniform strains that split it led to no clearly lower state, but no run started from a Jahn–Teller distortion that alternates from ion to ion. So r²SCAN could have missed a gap that needs such a distortion, or an order of the orbitals or charges.", "The ground state leaves out spin–orbit coupling, which is strong on Ru, and can change or remove the moments, and with them the order and any gap."]}, "run_times": {"this_property": ["r²SCAN single point with electric field gradients, 2 runs (18 atoms, spin-polarised): 32 s (600 k-points) and 41 s (1,008 k-points) on 16 vCPUs (AMD EPYC).", "r²SCAN single point (18 atoms, 600 k-points, spin-polarised): 33 s on 16 vCPUs (AMD EPYC).", "Together these used 28 vCPU-minutes."]}}